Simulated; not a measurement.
{"formula": "SmCu3Fe4O12", "space_group": "Im-3", "property": "orbital make-up of the electronic states", "method": {"name": "r²SCAN+U (U = 3 eV on Cu and 2.5 eV on Fe), with Löwdin's projections of the states", "program": "our DFT code", "known_error": "In our tests on eleven compounds of Cr to Ni, VASP's U, which acts on other orbitals than our DFT code's, gave the d states 1 to 9 points more of the valence edge, in one made the lowest empty state another band's, and moved the d states' centre up by up to 0.4 eV and the anion's p down by up to 0.6 in the five where those were compared, while another choice of orbitals often changes a share by 10 to 60% of itself."}, "notes": ["Our DFT code projects the states on free atoms' orbitals, made orthogonal by Löwdin's method, and our own script averages over energy, so counts and shares are approximate.", "A shell's centre is the mean energy of the middle 80% of its filled states, over all its element's atoms, and its marks are the means around their 10% and 90% points. Its count includes its share of the bonds, so a formally empty shell has one too.", "What a shell has below the lowest energy that is counted, as in the 2s bands of N, O and F, is left out, so its count can be short.", "Energies are from the valence-band top, and states are counted down to −12 eV. A shell may have gaps between its marks, so its centre is a mean and needn't be a level. Weight in a distant band can pull a mark far out, and the centre too.", "The U lowers the filled states of the shell that it acts on and raises the empty ones, so these figures depend on its size.", "The shares of the highest filled and the lowest empty state are means over any states that are degenerate with them. Those within 0.3 eV can differ, since a flatter band nearby can outweigh that state.", "The rest of the states lies in shells that aren't named, such as most elements' outer s, or in no orbital, as between the atoms. Most metals' empty p shells aren't projected on, so their neighbours' counts and shares take in part of that weight.", "The d shell of Sm is wide enough to take in part of the neighbours' states, so its weight in the filled states can be too high.", "The remaining notes are on the crystal's structure and ground state.", "The measured crystal that matches it was made under high pressure, and may be only metastable at normal pressure.", "Sm is calculated as trivalent, with its 4f electrons held in the core, so their moment and levels are left out. Its PAW file is pslibrary's, regenerated with an added f projector that was set by agreement with VASP.", "Sm's empty 4f level may really lie below the conduction band, and narrow the gap.", "In our tests on oxides, the gap in r²SCAN with a U missed measured ones by 0.5 eV on average, and was about as often too wide as too narrow.", "r²SCAN+U can choose the wrong magnetic order, or give one to a crystal that really has none."], "caution": "The crystal's structure or ground state is in some doubt; see the notes after the results.", "values": {"filled_shells": {"Sm 5d": {"electrons_per_atom": 1.2, "centre_eV": -3.17, "lower_mark_eV": -6.2, "upper_mark_eV": -1.0}, "Cu 3d": {"electrons_per_atom": 9.1, "centre_eV": -3.92, "lower_mark_eV": -5.6, "upper_mark_eV": -2.0}, "Fe 3d": {"electrons_per_atom": 5.6, "centre_eV": -5.51, "lower_mark_eV": -6.9, "upper_mark_eV": -1.5}, "O 2p": {"electrons_per_atom": 5.0, "centre_eV": -2.96, "lower_mark_eV": -6.0, "upper_mark_eV": -0.6}}, "shares_within_0.3_eV_of_the_valence_band_top_percent": {"O 2p": 73, "Fe 3d": 19, "Cu 3d": 4, "the rest": 3}, "shares_within_0.3_eV_of_the_conduction_band_bottom_percent": {"O 2p": 52, "Cu 3d": 33, "Fe 3d": 9, "Sm 5d": 1, "the rest": 4}, "shares_of_the_highest_filled_state_percent": {"O 2p": 76, "Fe 3d": 16, "Cu 3d": 4, "the rest": 3}, "shares_of_the_lowest_empty_state_percent": {"O 2p": 48, "Cu 3d": 36, "Fe 3d": 10, "Sm 5d": 1, "the rest": 5}}, "structure": {"cell": {"a": 7.388}, "sites": [["Sm", "2a", 0, 0, 0], ["Cu", "6b", 0, 0.5, 0.5], ["Fe", "8c", 0.25, 0.25, 0.25], ["O", "24g", 0, 0.1661, 0.3092]], "relaxed_in": "r²SCAN+U (U = 3 eV on Cu and 2.5 eV on Fe)", "starting_structure": "a measured one from the Crystallography Open Database"}, "ground_state": {"method": "r²SCAN+U", "program": "our DFT code", "energy_above_hull_meV_per_atom": 28, "magnetic_order_without_4f_moments": "antiferromagnetic"}, "notes_on_the_results": {"notes": ["The remaining notes are on the crystal's structure and ground state.", "The electrons with a U may settle in several states, and this is the lowest that a search found in this cell."]}, "run_times": {"this_property": ["Our DFT code, r²SCAN+U single point with density of states (40 atoms, 4×4×4 k-mesh, 8×8×8 k-mesh for the density of states, spin-polarised): 61 s on 16 vCPUs (AMD EPYC)."]}}